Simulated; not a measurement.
{"formula": "C13H10I2N2O", "space_group": "C2/c", "property": "Bader charges", "method": {"name": "r²SCAN+rVV10, with Bader's analysis of the density", "program": "our DFT code", "known_error": "In our tests on over 100 crystals, our DFT code's and VASP's mean charges of an element differed by 0.01 e in the median, and by about 0.3 e at most, in perchlorates, where our DFT code's match a calculation with all the electrons."}, "notes": ["Sites are numbered by element in the order of the structure's list, and are given only where an element's atoms differ by 0.05 e or more.", "A Bader charge is not an oxidation state: in a salt it's usually smaller, and in an alloy it also counts how the atoms share the space.", "Our own script averages the atoms' charges, and gives any maximum of the density on a bond between two like atoms of a non-metal or metalloid to those atoms.", "The values leave out spin–orbit coupling.", "The remaining notes are on the crystal's structure and ground state.", "In a crystal of molecules, the gap in r²SCAN+rVV10 was typically 35 to 45% narrower than by G₀W₀ in our tests."], "structure": {"cell": {"a": 28.947, "b": 4.618, "c": 9.639, "beta": 92.48}, "sites": [["C", "4e", 0, 0.1451, 0.25], ["C", "8f", 0.066, 0.3244, 0.4913], ["C", "8f", 0.0713, 0.1036, 0.3945], ["C", "8f", 0.1042, 0.4343, 0.5656], ["C", "8f", 0.1152, -0.0098, 0.3753], ["C", "8f", 0.1478, 0.3194, 0.5446], ["C", "8f", 0.1535, 0.0967, 0.4502], ["H", "8f", 0.0337, 0.2324, 0.7985], ["H", "8f", 0.032, 0.4075, 0.5111], ["H", "8f", 0.0998, 0.3933, 0.1402], ["H", "8f", 0.1195, 0.1824, 0.801], ["H", "8f", 0.1874, 0.0071, 0.4336], ["O", "4e", 0, 0.4135, 0.25], ["N", "8f", 0.0333, 0.016, 0.8189], ["I", "8f", 0.2057, 0.4835, 0.658]], "relaxed_in": "r²SCAN+rVV10", "starting_structure": "a measured one from the Crystallography Open Database"}, "values": {"mean_charges_e": {"C": 0.17, "H": 0.16, "O": -1.29, "N": -1.33, "I": 0.11}, "charges_of_unlike_sites_e": {"C1": 1.98, "C2": -0.01, "C3": 0.39, "C4": -0.01, "C5": -0.02, "C6": -0.27, "C7": 0.01, "H1": 0.49, "H2": 0.07, "H3": 0.07, "H4": 0.07, "H5": 0.08}, "mean_basin_volumes_Å3": {"C": 10.1, "H": 5.5, "O": 15.9, "N": 14.2, "I": 45.2}}, "ground_state": {"method": "r²SCAN+rVV10", "program": "our DFT code", "energy_above_hull_meV_per_atom": 269, "magnetic_order": "none"}, "notes_on_the_results": {"notes": ["The remaining notes are on the crystal's structure and ground state.", "Its volume ends 6% smaller than in the measured structure from which it began. The calculation leaves out thermal and zero-point expansion."]}, "run_times": {"this_property": ["Our DFT code, r²SCAN+rVV10 single point with Bader charges (56 atoms, 60 k-points): 32 s on 16 vCPUs (Intel Xeon)."]}}